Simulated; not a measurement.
{"formula": "CaGeO3", "space_group": "P-1", "property": "point defect", "of": {"defect": "Ca vacancy", "site": ["Ca", "2i", 0.2613, 0.426, 0.7084]}, "method": {"name": "r²SCAN supercell at one k-point, searched from several starting structures in PBEsol, corrected for its size, and set against HSE06's band edges", "program": "VASP 6.6.1, with our DFT code for the band edges and the permittivity, and pydefect 0.10.1 for the correction"}, "notes": ["Only the nearest neighbours are listed, so longer bonds may be left out. An element's sites are numbered in the order in which the structure lists them.", "The remaining notes are on the crystal's structure and ground state.", "A real form can lie above another if it is made at high pressure or temperature. DFT can also misrank two forms, as r²SCAN puts rutile above anatase, and hcp Co above bcc.", "The gap in r²SCAN is typically 20 to 30% too narrow, by our tests."], "caution": "Some of these results are doubtful; see the notes after them.", "structure": {"cell": {"a": 7.301, "b": 7.543, "c": 8.135, "alpha": 103.48, "beta": 94.69, "gamma": 90.11}, "sites": [["Ca", "2i", 0.0305, 0.2536, 0.0124], ["Ca", "2i", 0.2586, 0.9268, 0.7078], ["Ca", "2i", 0.2613, 0.426, 0.7084], ["Ge", "2i", 0.2221, 0.5558, 0.3223], ["Ge", "2i", 0.2251, 0.1063, 0.3184], ["Ge", "2i", 0.4466, 0.7738, 0.0945], ["O", "2i", 0.026, 0.5735, 0.192], ["O", "2i", 0.0278, 0.0239, 0.1883], ["O", "2i", 0.2252, 0.6373, 0.538], ["O", "2i", 0.2304, 0.1267, 0.5321], ["O", "2i", 0.2594, 0.3197, 0.2707], ["O", "2i", 0.2892, 0.7257, 0.9194], ["O", "2i", 0.3165, 0.2292, 0.904], ["O", "2i", 0.4186, 0.6296, 0.2387], ["O", "2i", 0.421, 0.9969, 0.2261]], "relaxed_in": "r²SCAN", "starting_structure": "a measured one from the Crystallography Open Database"}, "values": {"stable_charges": null, "transition_levels": null, "formation_energy_with_fermi_level_at_valence_band_top_eV": null, "formation_energy_with_fermi_level_in_mid_gap_eV": null}, "ground_state": {"method": "r²SCAN", "program": "our DFT code", "energy_above_hull_meV_per_atom": 12, "magnetic_order": "none"}, "notes_on_the_results": {"notes": ["Charges from +4 to −2 were calculated, in a supercell of 60 atoms whose images lie 9.7 Å apart. There, at one mean-value k-point, away from Γ, VASP relaxed 164 defect structures with PBEsol, and then, with r²SCAN, the best at each charge that the defect held. A relaxation stops, often at its first step in the second functional, once it is predicted to gain under 4 meV more in the first or 8 meV in the second, and that gain is counted. One that runs out of steps may have up to 50 meV left. The size correction (after Kumagai and Oba) uses a static permittivity of 7.3 to 8.2 by axis. Each of three sites of Ca had its own search through the charges. The numbers here are for the site Ca3, on which the defect costs least in PBEsol at a charge of −2.", "The band edges are HSE06's, by our DFT code, 5.4 eV apart. Aligned by the mean electrostatic potential, HSE06's valence-band top lies 0.79 eV below r²SCAN's, and its conduction-band bottom 0.36 eV above r²SCAN's, whose gap is 4.28 eV with the supercell's settings. Unless it is said below, a deep level stays put while those edges move, so its depth changes by that edge's shift.", "The defect's levels aren't settled, since at a charge of +3 a run didn't finish or didn't settle, and at a charge of +4 the whole cell rearranged. Started from the same rearrangement, the perfect supercell gains nothing that matters in PBEsol, so the rearrangement is the defect's own, and reaches too far for this cell.", "The study goes on without counting those runs of the defect, so none of the numbers below is settled. That leaves no calculated state at a charge of +4 and +3, though one there may be stable. It may lie far lower, so any formation energy below may be far too high, and any charge beyond those that were calculated is a guess. As the Fermi level rises through the gap, the defect's charge goes from +2 to −1, then −2. (+2/−1) isn't settled: it comes out 1.05 eV above the valence-band top and 4.37 eV below the conduction-band bottom, but would move towards the trapped hole's level by as much as that one is too deep, divided by its change of charge. The crossing (+2/−2) doesn't depend on that, and lies 1.47 eV above the valence-band top. (−1/−2) lies 2.74 eV above the valence-band top and 2.69 eV below the conduction-band bottom: its hole traps itself on a single O (one with 1 Ca and 1 Ge neighbours). That comes from the closed shell's own orbital, counted from the band edge, which avoids the self-interaction that spreads such a carrier. This level moves with that edge, so HSE06's shift is no part of its depth.", "At a charge of −2, its 6 nearest O (at first 2.31 to 2.50 Å away) move by up to 0.5 Å outwards. At a charge of +2, one O atom nearby moves 2.3 Å, into the empty site, and then has 2 O at 1.47 Å. At a charge of −1 the defect has the trapped hole. 86% of its orbital is on one O. The O's bond to Ge, of 1.69 Å, lengthens by 0.10 Å, and its bond to Ca, of 2.16 Å, lengthens by 0.25 Å. The angle between those two bonds closes from 153° to 138°.", "Formation energy, not settled: 3.16 eV with the Fermi level in mid-gap (2.74 eV at the valence-band top and −2.23 eV at the conduction-band bottom), under the conditions of growth that favour the defect most, with a chemical potential, counted from the element at 0 K, of −5.89 eV for Ca, in equilibrium with O₂ gas at 1000 K and 1 bar, solid CaGe₂O₅ from the Materials Project and solid Ca₂GeO₄ from the Materials Project. Under the conditions that favour it least, it costs 1.72 eV more. Where the energy is below zero, the defect would form until it had moved the Fermi level. These energies put the crystal 3 meV per atom above its competing phases of other formulas, which is within the functional's error, so it is taken as level with them, which narrows the chemical potentials' range or fixes them.", "At a charge of −1 the defect can capture an electron from the conduction-band bottom, which frees 2.69 eV. Its luminescence isn't settled, since its levels aren't, so these numbers are only for information. The atoms then move, by 3.3 amu^½ Å in mass-weighted distance, and give 1.26 eV to phonons, so the emission peaks at 1.42 eV. Of that relaxation, 0.44 eV is the correction for the cell's size, mostly for the ions' polarisation beyond it. The motion and its forces are only those within the cell. By the forces that set off that motion, the phonons' mean energy is 60 meV, and so the Huang–Rhys factor is 21. That makes the band 0.65 eV wide at half its height in the cold, and 0.72 eV at 300 K. The two states' parabolas cross 0.40 eV up, which is the classical barrier to capture without light. Any error in HSE06's gap passes into these energies.", "At a charge of +4, +2 and 0 at least one starting structure didn't settle, or rearranged the whole cell, and is left out. At a charge of 0 or above, the vacancy's holes can bond the anions around it in many ways. So further starting structures brought those anions together, or moved one towards the empty site. The most promising new structures, if any, were also relaxed in r²SCAN, and count where it finds them clearly lower. A still lower one isn't ruled out.", "The levels on the other sites are only for information, and are from r²SCAN's energies, counted from HSE06's valence-band top. On Ca2 it costs 0.32 eV more in mid-gap, and has (+2/−1) unsettled at 1.03 eV; (−1/−2) at 2.59 eV, though that isn't settled. On Ca1 it costs 1.68 eV more in mid-gap, and has (+3/0) unsettled at 0.16 eV, though that isn't settled. On Ca2 the levels aren't settled, since at a charge of +4, +2 and 0 the whole cell rearranged. Started from the same rearrangement, the perfect supercell gains nothing that matters in PBEsol, so the rearrangement is the defect's own, and reaches too far for this cell. On Ca1 the levels aren't settled, since at a charge of +2, 0 and −2 the whole cell rearranged. Started from the same rearrangement, the perfect supercell gains nothing that matters in PBEsol, so the rearrangement is the defect's own, and reaches too far for this cell. So a lower state on another site may have been missed.", "These further numbers aren't settled. A state at a charge of +4 isn't counted, since the whole cell rearranged. If it is counted, then by r²SCAN's own states, at +4, +2, +1, 0, −1 and −2, without the trapped one, the uncounted state at a charge of +4 misses being stable by 3.97 eV. A carrier in a wide orbital is counted from its band edge there, and moves with it from r²SCAN to HSE06. The energy of so spread a hole depends on the cell. At its one k-point, the perfect crystal's highest filled level lies 0.05 eV below the valence-band top.", "The remaining notes are on the crystal's structure and ground state.", "The crystal lies 12 meV per atom above another structure of this formula, one from the Materials Project in space group I4_1/a."], "on_the_method": {"known_error": "This sort of defect wasn't checked systematically, but donors' levels deeper than 0.1 eV were 0.4 eV from measured ones on average, and anion vacancies' 0.6 eV; formation energies were 0.5 eV off for Schottky and Frenkel pairs, nearly all in halides, and a like calculation of neutral oxygen vacancies was 0.8 eV off."}}, "run_times": {"this_property": ["Our DFT code, r²SCAN single point (30 atoms, 24 k-points): 8 s on 16 vCPUs (AMD EPYC).", "Our DFT code, HSE06 single point with band energies (30 atoms, 18 k-points, bands at 6 k-points): 3.8 min on 16 vCPUs (AMD EPYC).", "Our DFT code, r²SCAN single point with band energies (30 atoms, 48 k-points, bands at 4 k-points): 12 s on 16 vCPUs (AMD EPYC).", "Our DFT code, r²SCAN DFPT Γ-point phonons, permittivity and Born charges with their ground state (30 atoms, 24 k-points, further k-points of its own for the field's response): 2.0 min on 16 vCPUs (AMD EPYC).", "pydefect, finite-size charge corrections, 140 runs: 1 to 4 s each on 4 vCPUs, summing to 5.2 min.", "Its runs, timed or not, include those on the perfect crystal, and any on an element, but not those behind its hull of competing phases."]}}